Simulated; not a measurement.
{"formula": "Sr2Rh12As7", "space_group": "P-6", "property": "plasma frequency and Fermi velocity", "method": {"name": "r²SCAN", "program": "The DFT code and BoltzTraP2 26.3.1", "known_error": "In our tests on 28 metals, its plasma frequencies missed the measured ones by 13% in the median and were mostly too high, most of all in the magnets Fe and FeSn, at 1.7 and 2.6 times the measured."}, "notes": ["BoltzTraP2 interpolated the bands from 1464 irreducible k-points. The sums over the Fermi surface are at 300 K, without spin–orbit coupling. The plasma frequency is Drude's, unscreened. All electrons are taken to have one mean free path λ, which isn't calculated. Correlations that make electrons heavier are left out."], "caution": "The crystal's structure or ground state is in some doubt; see the notes after the results.", "values": {"plasma_frequency_eV": 1.83, "rms_fermi_velocity_1e5_m_per_s": 1.82, "resistivity_times_mean_free_path_1e-16_ohm_m2": 30.0, "lowest_plasma_frequency_eV": 1.72, "highest_plasma_frequency_eV": 2.02, "resistivity_times_mean_free_path_along_best_axis_1e-16_ohm_m2": 24.7, "resistivity_times_mean_free_path_along_worst_axis_1e-16_ohm_m2": 33.6}, "structure": {"cell": {"a": 9.988, "c": 3.91}, "sites": [["Sr", "1a", 0, 0, 0], ["Sr", "1d", "1/3", "2/3", 0.5], ["Rh", "3j", 0.1075, 0.3935, 0], ["Rh", "3j", 0.3961, 0.2157, 0], ["Rh", "3k", 0.0506, 0.7745, 0.5], ["Rh", "3k", 0.5248, 0.0792, 0.5], ["As", "1e", "2/3", "1/3", 0], ["As", "3j", 0.0694, 0.6211, 0], ["As", "3k", 0.266, 0.0437, 0.5]], "relaxed_in": "r²SCAN", "starting_structure": "a calculated one from the Alexandria database"}, "ground_state": {"method": "r²SCAN", "program": "dft", "energy_above_hull_meV_per_atom": 6, "magnetic_order": "none"}, "notes_on_the_results": {"notes": ["The plasma frequency is 1.72 eV in the ab plane and 2.02 along c, with a root mean square of 1.83. On their own k-mesh, these sums have 0.62 states per eV and atom at the Fermi level.", "The resistivity times λ is 33.6 × 10⁻¹⁶ Ω m² in the ab plane and 24.7 along c, with a harmonic mean of 30.0.", "The remaining notes are on the crystal's structure and ground state.", "The crystal lies 6 meV per atom above another structure of this formula, one built by analogy with a form of Dy₂Rh₁₂As₇, in space group P-3."]}, "run_times": {"this_property": ["r²SCAN single point with band energies, 10 runs (21 atoms, 160 k-points): from 41 s (bands at 35 k-points) to 5.4 min (bands at 732 k-points) on 16 vCPUs (Intel Xeon), summing to 26 min.", "BoltzTraP2, band interpolation and Boltzmann transport, 5 runs (21 atoms, 8 bands): from 2 s (81 irreducible k-points) to 13 s (1,464 irreducible k-points) on 4 vCPUs (AMD EPYC), summing to 26 s.", "Together these used 7.0 vCPU-hours."]}}